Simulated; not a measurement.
{"formula": "RuSe2", "space_group": "Pnnm", "property": "elastic stiffness", "method": {"name": "r²SCAN, from the stresses under strains of about 1% with the atoms relaxed, at 0 K", "program": "dft", "known_error": "In our tests of r²SCAN on semiconductors and insulators without moments, the bulk modulus was typically 6% from the measured one (167 crystals), and the shear modulus 4%, mostly too high (57)."}, "notes": ["The constants are the independent ones, in Voigt's notation, with x along a and y in the plane of a and b.", "The first three moduli are a polycrystal's, as Hill's means of Reuss's and Voigt's bounds, and they give the sound speeds and the Debye temperature. The hydrostatic bulk modulus is a single crystal's, in the limit of zero pressure. The minimum conductivity is Cahill's estimate of what vibrations alone would carry in the same solid fully disordered, at high temperature, and isn't the crystal's.", "An elastically stable crystal can still have unstable vibrations."], "caution": "The crystal's structure or ground state is in some doubt; see the notes after the results.", "values": {"bulk_modulus_GPa": 141, "shear_modulus_GPa": 90.9, "young_modulus_GPa": 225, "poisson_ratio": 0.23, "elastically_stable": true, "elastic_constants_GPa": {"C11": 226, "C12": 63.4, "C13": 112, "C22": 325, "C23": 61.4, "C33": 249, "C44": 65.3, "C55": 109, "C66": 112}, "density_g_per_cm3": 7.8, "hydrostatic_bulk_modulus_GPa": 141, "bulk_modulus_bounds_GPa": [141, 141], "shear_modulus_bounds_GPa": [87.1, 94.8], "universal_anisotropy_index": 0.45, "bulk_over_shear_modulus": 1.55, "young_moduli_along_x_y_z_GPa": [171, 303, 191], "linear_compressibilities_along_x_y_z_per_TPa": [2.71, 2.12, 2.28], "longitudinal_sound_speed_km_per_s": 5.8, "transverse_sound_speed_km_per_s": 3.42, "mean_sound_speed_km_per_s": 3.79, "debye_temperature_K": 427, "minimum_lattice_thermal_conductivity_W_per_m_K": 1.0}, "measured": ["Measured on RuSe2 (pyrite, Pa-3): density 8.25 g/cm³."], "structure": {"cell": {"a": 4.901, "b": 5.984, "c": 3.762}, "sites": [["Ru", "2a", 0, 0, 0], ["Se", "4g", 0.2091, 0.374, 0]], "relaxed_in": "r²SCAN", "starting_structure": "a calculated one from the Alexandria database"}, "ground_state": {"method": "r²SCAN", "program": "dft", "energy_above_hull_meV_per_atom": 13, "magnetic_order": "none"}, "notes_on_the_results": {"notes": ["The remaining notes are on the crystal's structure and ground state.", "The crystal lies 13 meV per atom above another structure of this formula, a measured one (COD 9014395) in space group Pa-3.", "At its size, the gap in r²SCAN is typically 20 to 40% too narrow, by our tests, and can be under half the real one."]}, "run_times": {"this_property": ["r²SCAN relaxation in a fixed cell for the elastic constants, 6 runs (6 atoms, 480 k-points): from 12 s (3 steps) to 16 s (4 steps) on 16 vCPUs (AMD EPYC), summing to 78 s."]}}